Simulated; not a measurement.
{"formula": "Rb2BeO2", "space_group": "P2_1/c", "property": "relaxed structure and formation energy", "method": {"name": "r²SCAN", "program": "dft", "known_error": "On oxides and halides in our tests, it missed measured formation enthalpies by 0.07 eV per atom and volumes by 1% on average. Its competing phases and elements may have used any of our builds. Put on one zero, their energies agreed within 0.13 meV per atom in nine of ten, but about one magnetic run in fifty ended in another state."}, "notes": ["A learned potential took the relaxation's first steps, and DFT finished it. No distortion of lower symmetry was looked for, except any that an order of spins or orbitals brings, so the crystal may be unstable against one.", "The hull is built from a list of measured and predicted phases of these elements, in the same method. Most of those were relaxed by a learned potential and then loosely by DFT, which in a few left the potential's cell as it was.", "A label such as Rb1 counts that element's sites, in the structure's order.", "The formation energy is relative to bcc Rb, hcp Be and O₂ molecules.", "The gap in r²SCAN is typically 20 to 30% too narrow, by our tests."], "structure": {"cell": {"a": 7.467, "b": 5.892, "c": 11.185, "beta": 132.25}, "sites": [["Rb", "4e", 0.0381, 0.1473, 0.3862], ["Rb", "4e", 0.3513, 0.0633, 0.2504], ["Be", "4e", 0.3578, 0.5787, 0.4783], ["O", "4e", 0.1474, 0.6853, 0.4463], ["O", "4e", 0.4732, 0.6253, 0.4024]], "relaxed_in": "r²SCAN", "before_relaxation": {"source": "a calculated one from the Open Quantum Materials Database", "space_group": "P2_1/c", "cell": {"a": 7.387, "b": 5.877, "c": 10.962, "beta": 131.67}, "sites": [["Rb", "4e", 0.0302, 0.1563, 0.3866], ["Rb", "4e", 0.3593, 0.0706, 0.2605], ["Be", "4e", 0.3554, 0.5793, 0.477], ["O", "4e", 0.1448, 0.691, 0.4451], ["O", "4e", 0.4847, 0.6341, 0.4082]]}}, "values": {"formation_energy_eV_per_atom": -1.959, "energy_above_hull_meV_per_atom": 0, "cohesive_energy_eV_per_atom": 4.15, "band_gap_eV": 3.42, "gap_is_direct": false, "least_direct_gap_eV": 3.5, "density_g_per_cm3": 3.86, "volume_Å3_per_atom": 18.21, "magnetic_order": "none", "dimensions_of_bonding": 3, "is_polar": false, "nearest_neighbours_Å": {"Be–O": 1.49, "Rb–O": 2.79}, "neighbours": {"Rb1": "6 O at 2.79 to 3.23 Å and 2 Be at 3.05 and 3.15 Å", "Rb2": "5 O at 2.79 to 3.26 Å and 2 Be at 3.08 and 3.19 Å [2 more O at 3.55 to 3.65 Å]", "Be": "3 O (1 at 1.49, 1 at 1.59 and 1 at 1.60 Å) [distorted BeO₃ trigonal plane]", "O1": "1 Be at 1.49 Å and 7 Rb at 2.79 to 3.26 Å", "O2": "2 Be at 1.59 and 1.60 Å (80° apart) and 4 Rb at 2.79 to 3.02 Å"}, "shortest_distances_of_other_pairs_Å": {"Be–Be": 2.05, "Rb–Rb": 3.29}, "lowest_mixture_of_other_formulas": [{"formula": "Rb4Be3O5", "space_group": "C2/c", "share_of_atoms": 0.6, "formation_energy_eV_per_atom": -2.156, "structure_is_by_analogy": true}, {"formula": "Rb4BeO3", "space_group": "P-1", "share_of_atoms": 0.4, "formation_energy_eV_per_atom": -1.643, "structure_is_by_analogy": true}], "energy_above_that_mixture_meV_per_atom": -8}, "notes_on_the_results": {"notes": ["Through its 3 O, Be shares an edge with 1 Be. That count leaves out Rb.", "Learned potentials relaxed some other structures of this formula and put them higher, and DFT didn't calculate them. The nearest is in space group Ibam, and is estimated to lie about 90 meV per atom higher.", "The relaxed crystal is itself among the listed phases, one built by analogy with a form of K₂BeO₂.", "No moments survive from a start with parallel spins.", "The band gap is indirect, from the zone-boundary point k = (0.5, 0, −1) to Γ. The least direct gap lies at Γ. Here k is in the reciprocal axes of the conventional cell."]}, "run_times": {"relaxation_and_ground_state": ["The learned potential PET-MAD, first guess at the structure, which DFT may not use (20 atoms): 13 s on 4 vCPUs (AMD EPYC).", "r²SCAN single point (20 atoms, 24 k-points, spin-polarised): 30 s on 4 vCPUs (Intel Xeon).", "r²SCAN single point (20 atoms, 120 k-points): 15 s on 16 vCPUs (Intel Xeon).", "r²SCAN relaxation (20 atoms, 24 k-points, 6 steps): 11 s on 16 vCPUs (Intel Xeon).", "r²SCAN single point with band energies, 2 runs (20 atoms, 24 k-points): 9 s (bands at 85 k-points) and 12 s (bands at 25 k-points) on 16 vCPUs.", "Together these used 15 vCPU-minutes."]}}